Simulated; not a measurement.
{"formula": "La6As3Se2S", "space_group": "C2/m", "property": "orbital make-up of the electronic states", "method": {"name": "r²SCAN+rVV10, with Löwdin's projections of the states", "program": "our DFT code", "known_error": "In our tests on 61 crystals, our DFT code and VASP agreed within 0.05 eV on a centre and 1 point on a share nine times in ten, but another choice of orbitals often changes a share by 10 to 60% of itself, and typically moves a centre by 0.1 eV, or by 0.3 for an early metal's d and 0.7 for a metal's p."}, "notes": ["Our DFT code projects the states on free atoms' orbitals, made orthogonal by Löwdin's method, and our own script averages over energy, so counts and shares are approximate.", "A shell's centre is the mean energy of the middle 80% of its filled states, over all its element's atoms, and its marks are the means around their 10% and 90% points. Its count includes its share of the bonds, so a formally empty shell has one too.", "Energies are from the Fermi level, and states are counted down to −12 eV, or −17 for La 5d, As 4s, As 4p, Se 4p and S 3p. A shell may have gaps between its marks, so its centre is a mean and needn't be a level. Weight in a distant band can pull a mark far out, and the centre too.", "Densities of states are of both spins, and are converged to about 5%, except beside narrow peaks and in dips. Those at the Fermi level are averaged over about 0.1 eV, so beside a steep edge they take in its tail.", "The rest of the states lies in shells that aren't named, such as most elements' outer s, or in no orbital, as between the atoms. Most metals' empty p shells aren't projected on, so their neighbours' counts and shares take in part of that weight.", "The d shell of La is wide enough to take in part of the neighbours' states, so its weight in the filled states and at the Fermi level can be too high.", "The f shell of La is empty in the free atom, so its count is mixed in from other states, and its weight in the filled states and at the Fermi level depends much on the projection.", "These states are calculated without spin–orbit coupling, which would split Se 4p."], "values": {"filled_shells": {"La 5d": {"electrons_per_atom": 2.0, "centre_eV": null, "lower_mark_eV": null, "upper_mark_eV": -0.4}, "La 4f": {"electrons_per_atom": 0.2, "centre_eV": -2.36, "lower_mark_eV": -4.9, "upper_mark_eV": -0.2}, "As 4s": {"electrons_per_atom": 1.5, "centre_eV": -10.56, "lower_mark_eV": -10.7, "upper_mark_eV": -10.5}, "As 4p": {"electrons_per_atom": 3.7, "centre_eV": -2.58, "lower_mark_eV": -3.4, "upper_mark_eV": -2.2}, "Se 4p": {"electrons_per_atom": 4.5, "centre_eV": -4.27, "lower_mark_eV": -4.8, "upper_mark_eV": -3.2}, "S 3p": {"electrons_per_atom": 4.6, "centre_eV": -4.45, "lower_mark_eV": -4.9, "upper_mark_eV": -3.5}}, "states_at_the_fermi_level_per_eV_per_atom": 0.39, "mean_states_per_eV_per_atom_in_ranges_from_the_fermi_level": {"−1.5 to 0 eV": 0.17, "−0.3 to 0 eV": 0.33, "0 to 0.3 eV": 0.42, "0 to 1.5 eV": 0.77}, "shares_at_the_fermi_level_percent": {"La 5d": 74, "La 4f": 14, "As 4p": 5, "Se 4p": 3, "S 3p": 1, "the rest": 4}, "states_at_the_fermi_level_per_eV_per_atom_of_its_element": {"La 5d": 0.58, "La 4f": 0.11, "As 4s": 0.001, "As 4p": 0.072, "Se 4p": 0.059, "S 3p": 0.051}}, "structure": {"cell": {"a": 18.772, "b": 4.313, "c": 8.614, "beta": 103}, "sites": [["La", "4i", 0.1647, 0, 0.0879], ["La", "4i", 0.1655, 0, 0.5775], ["La", "4i", 0.4979, 0, 0.7474], ["As", "2a", 0, 0, 0], ["As", "4i", 0.3324, 0, 0.666], ["Se", "4i", 0.3337, 0, 0.1668], ["S", "2c", 0, 0, 0.5]], "relaxed_in": "r²SCAN+rVV10", "starting_structure": "a calculated one from the Alexandria database"}, "ground_state": {"method": "r²SCAN+rVV10", "program": "our DFT code", "energy_above_hull_meV_per_atom": 4, "magnetic_order": "none"}, "notes_on_the_results": {"notes": ["Part of La 5d lies far down, among the s bands, which pull its lower mark down to −8.8 eV, and can pull its centre too, which comes out at −3.16 eV, so neither is given as a value.", "Within 1.5 eV of the Fermi level the density of states, per eV and atom and averaged over about 0.1 eV, is highest (1.78) at the upper end of that range. Unaveraged, it is under 0.002, as in a gap or a very light band, from about −1.77 to −1.32 eV."]}, "run_times": {"this_property": ["Our DFT code, r²SCAN+rVV10 single point with density of states (12 atoms, 405 k-points, 2,048-point k-mesh for the density of states): 2.3 min on 16 vCPUs (AMD EPYC)."]}}